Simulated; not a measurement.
{"formula": "Na5Li4Ti5O14", "space_group": "P1", "property": "orbital make-up of the electronic states", "method": {"name": "r²SCAN+U (U = 1.4 eV on Ti), with Löwdin's projections of the states", "program": "our DFT code", "known_error": "In our tests on eleven compounds of Cr to Ni, VASP's U, which acts on other orbitals than our DFT code's, gave the d states 1 to 9 points more of the valence edge, in one made the lowest empty state another band's, and moved the d states' centre up by up to 0.4 eV and the anion's p down by up to 0.6 in the five where those were compared, while another choice of orbitals often changes a share by 10 to 60% of itself."}, "notes": ["Our DFT code projects the states on free atoms' orbitals, made orthogonal by Löwdin's method, and our own script averages over energy, so counts and shares are approximate.", "A shell's centre is the mean energy of the middle 80% of its filled states, over all its element's atoms, and its marks are the means around their 10% and 90% points. Its count includes its share of the bonds, so a formally empty shell has one too.", "What a shell has below the lowest energy that is counted, as in the 2s bands of N, O and F, is left out, so its count can be short.", "Energies are from the valence-band top, and states are counted down to −12 eV. A shell may have gaps between its marks, so its centre is a mean and needn't be a level. Weight in a distant band can pull a mark far out, and the centre too.", "The U lowers the filled states of the shell that it acts on and raises the empty ones, so these figures depend on its size.", "The shares of the highest filled and the lowest empty state are means over any states that are degenerate with them. Those within 0.3 eV can differ, since a flatter band nearby can outweigh that state.", "The rest of the states lies in shells that aren't named, such as most elements' outer s, or in no orbital, as between the atoms. Most metals' empty p shells aren't projected on, so their neighbours' counts and shares take in part of that weight.", "The remaining notes are on the crystal's structure and ground state.", "r²SCAN+U can choose the wrong magnetic order, or give one to a crystal that really has none.", "A U can give moments to a compound with one d electron that really has none, as it does the metal SrVO₃, and VO₂, whose ions really pair."], "caution": "The crystal's structure or ground state is in some doubt; see the notes after the results.", "structure": {"cell": {"a": 5.173, "b": 6.959, "c": 8.126, "alpha": 88.22, "beta": 77.97, "gamma": 82.14}, "sites": [["Na", "1a", 0, 0, 0], ["Na", "1a", 0.1336, 0.7024, 0.703], ["Na", "1a", 0.4076, 0.1416, 0.1361], ["Na", "1a", 0.5596, 0.8617, 0.8553], ["Na", "1a", 0.8464, 0.2731, 0.2813], ["Li", "1a", 0.0536, 0.8514, 0.3605], ["Li", "1a", 0.269, 0.4104, 0.441], ["Li", "1a", 0.3511, 0.2918, 0.7816], ["Li", "1a", 0.7284, 0.5726, 0.5462], ["Ti", "1a", 0.1991, 0.5689, 0.0754], ["Ti", "1a", 0.4857, 0.0062, 0.5033], ["Ti", "1a", 0.6223, 0.7149, 0.2291], ["Ti", "1a", 0.7743, 0.4281, 0.9171], ["Ti", "1a", 0.9125, 0.1517, 0.6417], ["O", "1a", 0.085, 0.324, 0.0185], ["O", "1a", 0.1763, 0.1318, 0.4183], ["O", "1a", 0.231, 0.0161, 0.7161], ["O", "1a", 0.3182, 0.8166, 0.125], ["O", "1a", 0.422, 0.725, 0.4509], ["O", "1a", 0.4449, 0.555, 0.8558], ["O", "1a", 0.5087, 0.4549, 0.1689], ["O", "1a", 0.5968, 0.2531, 0.539], ["O", "1a", 0.6939, 0.1612, 0.8644], ["O", "1a", 0.7062, 0.9669, 0.2667], ["O", "1a", 0.7955, 0.8959, 0.5907], ["O", "1a", 0.8839, 0.6925, 0.9923], ["O", "1a", 0.9462, 0.582, 0.299], ["O", "1a", 0.9886, 0.4122, 0.67]], "relaxed_in": "r²SCAN+U (U = 1.4 eV on Ti)", "starting_structure": "a calculated one from the Materials Project"}, "values": {"filled_shells": {"Ti 3d": {"electrons_per_atom": 2.0, "centre_eV": -5.29, "lower_mark_eV": -6.4, "upper_mark_eV": -2.2}, "O 2p": {"electrons_per_atom": 5.1, "centre_eV": -4.58, "lower_mark_eV": -6.2, "upper_mark_eV": -3.1}}, "shares_within_0.3_eV_of_the_valence_band_top_percent": {"Ti 3d": 82, "O 2p": 16, "the rest": 2}, "shares_within_0.3_eV_of_the_conduction_band_bottom_percent": {"Ti 3d": 83, "O 2p": 14, "the rest": 3}, "shares_of_the_highest_filled_state_percent": {"Ti 3d": 81, "O 2p": 16, "the rest": 2}, "shares_of_the_lowest_empty_state_percent": {"Ti 3d": 81, "O 2p": 15, "the rest": 4}, "other_spins_edge_below_the_valence_band_top_eV": 2.77, "other_spins_edge_above_the_conduction_band_bottom_eV": 0.02, "top_and_bottom_have_opposite_spins": false}, "ground_state": {"method": "r²SCAN+U", "program": "our DFT code", "energy_above_hull_meV_per_atom": 18, "magnetic_order": "ferromagnetic", "kind_of_order_is_decided_in_this_method": false}, "notes_on_the_results": {"notes": ["The remaining notes are on the crystal's structure and ground state.", "The magnetic order is undecided, since the lowest states are too close to rank with confidence.", "The gap depends on the order: in r²SCAN+U and on the same k-points, another state, with opposed spins and no net moment, has a gap that is 0.05 eV wider.", "The electrons with a U may settle in several states, and this is the lowest that a search found in this cell."]}, "run_times": {"this_property": ["Our DFT code, r²SCAN+U single point with density of states (28 atoms, 80 k-points, 616-point k-mesh for the density of states, spin-polarised): 12 min on 16 vCPUs (Intel Xeon)."]}}